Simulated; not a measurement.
{"formula": "BaGeTeO6", "space_group": "P312", "property": "infrared spectrum", "method": {"name": "r²SCAN, from the harmonic vibrations at Γ and the Born charges", "program": "dft", "known_error": "In our tests of r²SCAN on 200 measured infrared and Raman lines of 41 crystals, half of the frequencies were within 1.6% and nine in ten within 7%, soft ones worst, but no intensity was compared with a measurement."}, "notes": ["By symmetry, the optical modes are 3A1, seen in Raman spectra alone; 5A2, seen in infrared spectra alone; and 8E, seen in both Raman and infrared spectra.", "Only a few kinds of bond are examined in naming a mode's motion, so it may also stretch others.", "The lines are at their harmonic, transverse frequencies. Stability away from Γ wasn't calculated. Intensities are areas, averaged over directions and for a mole of the formula as it's written. A relative one has the largest as 100, and is null where symmetry forbids the line. Brackets give the direction of the field that is absorbed. Only the main shares of the kinetic energy are given.", "The values leave out spin–orbit coupling.", "The remaining notes are on the crystal's structure and ground state.", "The gap in r²SCAN is typically 20 to 30% too narrow, by our tests."], "structure": {"cell": {"a": 5.11, "c": 5.848}, "sites": [["Ba", "1a", 0, 0, 0], ["Ge", "1d", "1/3", "2/3", 0.5], ["Te", "1f", "2/3", "1/3", 0.5], ["O", "6l", 0.0039, 0.3885, 0.6856]], "relaxed_in": "r²SCAN", "starting_structure": "a calculated one, made by putting other elements into a structure from the Materials Project or the Crystallography Open Database and relaxing it with the learned potential PET-OMat"}, "values": {"infrared_active_lines": 13, "strongest_line_cm-1": 520, "its_intensity_km_per_mol": 2149, "total_intensity_km_per_mol": 5410, "highest_polar_longitudinal_frequency_cm-1": 734, "lines": [{"frequency_cm-1": 93, "symmetry": "E (⊥ c)", "relative_intensity": 6, "raman_active": true, "kinetic_energy": "Ba 68%"}, {"frequency_cm-1": 126, "symmetry": "A2 (∥ c)", "relative_intensity": 7, "raman_active": false, "kinetic_energy": "Ba 62%, O 23%"}, {"frequency_cm-1": 180, "symmetry": "A2 (∥ c)", "relative_intensity": 0, "raman_active": false, "kinetic_energy": "Ge 54%, Te 41%"}, {"frequency_cm-1": 220, "symmetry": "E (⊥ c)", "relative_intensity": 0, "raman_active": true, "kinetic_energy": "O 99%"}, {"frequency_cm-1": 284, "symmetry": "A2 (∥ c)", "relative_intensity": 0, "raman_active": false, "kinetic_energy": "O 87%"}, {"frequency_cm-1": 302, "symmetry": "A1", "relative_intensity": null, "raman_active": true, "kinetic_energy": "O 100%"}, {"frequency_cm-1": 316, "symmetry": "E (⊥ c)", "relative_intensity": 51, "raman_active": true, "kinetic_energy": "O 82%"}, {"frequency_cm-1": 348, "symmetry": "E (⊥ c)", "relative_intensity": 3, "raman_active": true, "kinetic_energy": "Ge 60%, Te 33%"}, {"frequency_cm-1": 445, "symmetry": "E (⊥ c)", "relative_intensity": 27, "raman_active": true, "kinetic_energy": "O 93%", "motion": "stretches Ge–O"}, {"frequency_cm-1": 520, "symmetry": "E (⊥ c)", "relative_intensity": 100, "raman_active": true, "kinetic_energy": "O 89%", "motion": "stretches Ge–O and Te–O"}, {"frequency_cm-1": 568, "symmetry": "A2 (∥ c)", "relative_intensity": 25, "raman_active": false, "kinetic_energy": "O 79%, Ge 16%", "motion": "stretches Ge–O"}, {"frequency_cm-1": 586, "symmetry": "E (⊥ c)", "relative_intensity": 0, "raman_active": true, "kinetic_energy": "O 100%", "motion": "stretches Te–O"}, {"frequency_cm-1": 656, "symmetry": "A1", "relative_intensity": null, "raman_active": true, "kinetic_energy": "O 100%", "motion": "stretches Ge–O"}, {"frequency_cm-1": 659, "symmetry": "A2 (∥ c)", "relative_intensity": 24, "raman_active": false, "kinetic_energy": "O 84%", "motion": "stretches Te–O"}, {"frequency_cm-1": 705, "symmetry": "E (⊥ c)", "relative_intensity": 7, "raman_active": true, "kinetic_energy": "O 96%", "motion": "stretches Te–O"}, {"frequency_cm-1": 712, "symmetry": "A1", "relative_intensity": null, "raman_active": true, "kinetic_energy": "O 100%", "motion": "stretches Te–O"}]}, "ground_state": {"method": "r²SCAN", "program": "dft", "energy_above_hull_meV_per_atom": 0, "magnetic_order": "none"}, "notes_on_the_results": {"notes": ["The Born charges, as means over directions and each element's atoms, are 2.85 for Ba, 3.73 for Ge, 4.62 for Te and −1.87 for O. A line's dipole needn't follow from the mean Born charges, since their principal values run from 2.46 to 3.63 for Ba, from 2.36 to 4.42 for Ge, from 3.39 to 5.24 for Te and from −2.43 to −1.17 for O."]}, "run_times": {"this_property": ["r²SCAN DFPT Γ-point phonons, permittivity and Born charges with their ground state (9 atoms, 81 k-points, further k-points of its own for the field's response): 20 s on 16 vCPUs (AMD EPYC)."]}}